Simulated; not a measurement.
{"step": "SiH3N(CH3)2* → N(CH3)2* + SiH3*", "covered_by": "CH3*, 6 in the cell, or 4.8 a nm²", "face": "tetragonal WSi₂(112)", "about": "Part of a network of reactions for the thermal atomic layer deposition of WSi2 on itself. The slab was cut from the crystal at rev-vdW-DF2's lattice (a = 3.226, c = 7.858 Å), and is 8.4 Å thick, with its lowest 57% of atoms held and Si outermost. In rev-vdW-DF2 it had the lowest surface energy of 19 endings of 9 low-index faces that aren't polar, each in its smallest cell, at chemical potentials midway between those of the film's equilibria with its two neighbouring solids. In rev-vdW-DF2's tests of this slab with Cl, CO and an adatom, a finer k-mesh than the energies' moved an energy of adsorption by up to 0.005 eV (0.3%), a wider cell (where the site was the same) by 0.04 eV (2.4%), and more held layers by 0.09 eV (5.5%), where the percentages are of those energies' mean size. Its outer atoms shift off their symmetric places, in patterns that lie within 0.02 eV a cell of one another. The film is taken to be this form of the crystal, though it may grow in another, or be amorphous.", "method": "Plane-wave PAW DFT in our DFT code. rev-vdW-DF2 made the structures and vibrations, from starts that learned potentials proposed, and r²SCAN+rVV10, optB88-vdW and RPBE are single points on those structures. optB88-vdW is close kin to rev-vdW-DF2, so their agreement shows little. RPBE has no dispersion, so it binds large fragments too weakly, to the slab and to each other. A star marks what is adsorbed. Energies are electronic, with no zero-point energy unless they say so. PET-MAD ran with D3 dispersion. The slab is W24Si60, with its lowest 48 atoms held, in a cell of 1.24 nm² by 25 Å, with a dipole correction. Its k-mesh is 2×2 shifted for structures and 3×3 for energies, which are extrapolated from a Gaussian smearing of 0.2 eV. Each energy had a search for lower electronic states. rev-vdW-DF2's also tested for a magnet, and the other methods have spin only where it found one. In a bond or a structure the slab's atoms are marked (s) and the layer's (l), and z is from the slab's highest atom under the layer alone. Atoms count as bonded within 1.22 times the sum of their covalent radii plus 0.1 Å, and hollows of different stacking aren't told apart. Wavenumbers are with the slab held still, so by the reduced mass the stretch of a bond to one of its atoms is too low, by up to about half where that atom is much the lighter. The layer is held still too, so the stretch of a heavy atom's bond to one of its light atoms can be several times too low. The layer's copies are spectators, and whatever the equation names is added to them. Every structure has that same count, which stay whole on the slab but are arranged anew, and its energy is taken against the layer alone, as its own search arranged it, which needn't be the lowest way. What is added can squeeze the spectators into the rest of a small cell, which can cost more than on a wide face at this coverage. Only a metal atom that is added, bare or in a complex, may bond to spectators, and not if one of its ligands is their like. Any other bond to one counts as another species, and so as another step. Whether such a layer would form, or last at a process's temperature, isn't tested here. Each reactant and product is at its lowest found, in a cell of its own with the whole layer. But SiH3N(CH3)2* was sought by landing the free molecule, so a lower form may lie behind a barrier. A path may pass through such a form, and the values still count from the given one.", "the_layer_alone_in_rev-vdW-DF2": {"copies_by_their_bonds": {"C to 1 Si": 6}}, "search": "The learned potential PET-MAD began 18 scans and 40 guesses with the bonds half made, tried tops in 96 further arrangements of the spectators, and refined the lowest. DFT tried 2 of its lowest paths, and a lower one may exist. Moves between sites, of the spectators too, are taken to be faster than the step.", "known_errors": ["Against 15 barriers of small molecules on Ru, Rh, Ir and NiAl, derived from measurements (three are those of functionals that match molecular beams, one of them RPBE), the mean absolute error was 0.41 eV (46% of the mean size) in rev-vdW-DF2, 0.50 (55%) in r²SCAN+rVV10, 0.35 (39%) in optB88-vdW and 0.16 (18%) in RPBE. On average rev-vdW-DF2 put the 7 from the gas 0.56 eV (77%) too low, the 5 splittings on the surface 0.29 eV (31%) too low and the 3 recombinations 0.28 eV (22%) too high. In rev-vdW-DF2, 29 differences between them of over 0.2 eV (0.87 on average) were 58% off, and 86% had the right sign. So rev-vdW-DF2 missed our pass mark (0.2 eV and 25%, with differences under 50% off and 85% right in sign). RPBE met it. Trends between faces are barely tested. No measured case had a halogen, a precursor or a large ligand, or was on Mo or a silicide.", "That check is of clean faces. Among spectators only two values were checked, water's binding among O on Ru and CO's barrier to burning among O on Rh (with 0.44 of a layer, against the measured 0.5), and the mean absolute error was 0.18 eV (20% of the mean size) in rev-vdW-DF2, 0.33 (37%) in r²SCAN+rVV10, 0.18 (21%) in optB88-vdW and 0.27 (30%) in RPBE. These are too few for a pass.", "A lower arrangement may exist. A fragment that is no step's reactant has seldom had such a start.", "Of 161 random states and tops on covered faces, a search twice as long from another seed found one lower by over 0.1 eV for 29 (18%), by 1.12 eV at most, and only a higher one for 25. It found one for 1 of the 2 that had none.", "In 14 random cases with no spin in the narrower cells, VASP's r²SCAN+rVV10 gave the saddles' heights over their two ends within 0.008 eV of this program's on average (1.0% of their mean size), and 0.04 eV at worst."], "outcome": "The top is a saddle that was converged on DFT's forces, with a negative curvature along its mode. DFT relaxations from its two sides gave the structures before and after it. Those could stop at 0.05 eV/Å, so either may be a shelf and no true minimum.", "top_above_the_reactants_eV": {"covered": {"rev-vdW-DF2": 1.04, "r²SCAN+rVV10": 1.09, "optB88-vdW": 1.11, "RPBE": 2.33, "range": "1.29 eV, 93% of their mean size (0.07 eV without RPBE)"}, "clean": {"rev-vdW-DF2": 0.61, "r²SCAN+rVV10": 0.7, "optB88-vdW": 0.64, "RPBE": 0.63}}, "top_above_the_free_molecule_eV": {"covered": {"rev-vdW-DF2": 0.74, "r²SCAN+rVV10": 0.75, "optB88-vdW": 0.68, "RPBE": 2.57, "range": "1.89 eV, 159% of their mean size (0.07 eV without RPBE)", "signs": "agree"}, "clean": {"rev-vdW-DF2": -0.71, "r²SCAN+rVV10": -0.73, "optB88-vdW": -0.69, "RPBE": 0.39}}, "rise_of_the_top_from_the_clean_face_eV": {"rev-vdW-DF2": 1.44, "r²SCAN+rVV10": 1.47, "optB88-vdW": 1.37, "RPBE": 2.18, "range": "0.81 eV, 50% of their mean size (0.10 eV without RPBE)", "signs": "agree"}, "rates": {"about": "By transition-state theory, at kT/h over the highest in free energy of the top and the two sides, with no tunnelling, diffusion or count of equivalent paths. Where two fragments meet, a constant is per site, and is to be multiplied by both coverages. The adsorbate's atoms vibrate harmonically on a rigid slab, with imaginary modes and those under 50 cm⁻¹ raised to that, which understates the entropy of what is loosely bound. They leave out the layer's own vibrations and the entropy of its arrangements. The products apart have no energy here, so no rise to them is counted.", "°C": [200, 300, 400], "forward": {"rev-vdW-DF2_zero_point_change_to_the_top_eV": 0.02, "rev-vdW-DF2_prefactor_over_the_top_at_300_°C_per_s": "2.4e+10", "log10_rate_constant_per_s": {"rev-vdW-DF2": [-0.9, 1.0, 2.4], "r²SCAN+rVV10": [-1.4, 0.6, 2.0], "optB88-vdW": [-1.6, 0.4, 1.9], "RPBE": [-14.6, -10.3, -7.2], "range": [13.7, 11.3, 9.6], "range_without_RPBE": [0.7, 0.6, 0.5]}}, "from_the_gas": {"about": "Of an ideal gas that is trapped at every collision, and then either leaves or takes this step, on 15 sites a nm². It assumes a free way to where the path begins, which may be a ready hole in the layer, so the real chance may be orders of magnitude lower.", "collisions_per_site_and_s_at_10_Pa": [9300.0, 8500.0, 7800.0], "log10_chance_per_collision_if_the_way_in_is_free": {"rev-vdW-DF2": [-14.8, -13.2, -12.1], "r²SCAN+rVV10": [-14.9, -13.3, -12.1], "optB88-vdW": [-14.2, -12.7, -11.6], "RPBE": [-34.3, -29.4, -25.8], "range": [20.1, 16.7, 14.2], "range_without_RPBE": [0.7, 0.6, 0.5]}}}, "in_rev-vdW-DF2": {"apart": {"SiH3N(CH3)2*": "it lies clear of the slab", "SiH3*": "Si to 1 Si and 1 W"}, "along_the_path": {"before": {"eV_against_the_top_on_the_structures_mesh": -0.56, "parting_N5–Si10_Å": 1.81, "bonded": "N to 1 Si"}, "top": {"eV_against_the_top_on_the_structures_mesh": 0.0, "parting_N5–Si10_Å": 2.02, "bonded": "N to 1 Si; Si to 1 Si"}, "after": {"eV_against_the_top_on_the_structures_mesh": -0.48, "parting_N5–Si10_Å": 3.03, "bonded": "N to 1 Si; Si to 1 Si and 1 W"}}, "at_the_top": {"bonds_to_the_slab_Å": {"N5–Si(s)": [1.9], "Si10–Si(s)": [2.79]}, "own_bonds_Å": {"C1–N5": 1.49, "N5–C6": 1.48, "N5–Si10": 2.02, "Si10–H11": 1.5, "Si10–H12": 1.5, "Si10–H13": 1.52}, "bader_charge_e": -0.38, "bader_charges_e": {"C1": 0.28, "N5": -1.47, "C6": 0.29, "Si10": 2.34}, "work_function_eV": {"the_layer_alone": 4.12, "with_it": 3.92}, "wavenumbers_cm-1": "38i 71 97 132 213 236 254 282 302 311 328 445 490 639 682 817 870 1001 1014 1032 1069 1102 1145 1196 1376 1403 1418 1420 1438 1441 1973 2125 2134 2925 2939 2990 3015 3022 3031", "to_the_nearest_spectators_Å": ["H3–H(l) 2.19", "H4–H(l) 2.22", "H13–H(l) 2.34"], "structure_Å": "C1 0.00 0.00 2.19; H2 -0.29 0.08 3.25; H3 1.06 0.25 2.07; H4 -0.59 0.70 1.59; N5 -0.24 -1.39 1.71; C6 0.60 -2.31 2.51; H7 0.40 -3.35 2.21; H8 0.36 -2.20 3.58; H9 1.66 -2.08 2.35; Si10 -2.20 -1.84 1.85; H11 -2.46 -0.58 2.61; H12 -1.87 -2.93 2.83; H13 -3.61 -2.21 1.43; Si(s) 0.17 -1.52 -0.14; Si(s) -2.51 -0.70 -0.67; H(l) 3.21 0.60 2.28; H(l) -2.38 1.78 2.35; H(l) -5.56 -1.28 2.33"}}, "notes": ["SiH3N(CH3)2* is bound differently on the clean face (N to 1 Si), so the two faces' values are of unlike states.", "The two faces' tops are bound in unlike ways, so their difference includes a change of path.", "In RPBE the reactant lies above the free molecule at this structure, so barriers and rates from that state mean little there."], "doubts": ["Some of these results are doubtful; see the notes after them."], "notes_on_the_results": {"doubts": ["In rev-vdW-DF2 2 of 3 starts of SiH3* on the clean face didn't stay as they were. The lowest of those became SiH2* + H*, 0.44 eV below the given state, which may be short-lived."]}, "run_times": ["a search for a fragment's layers with the learned potential PET-MAD (156 atoms): 7,983 s on 16 vCPUs (AMD EPYC).", "anneals by molecular dynamics, and relaxations with a learned potential, and not DFT (108 atoms): 103 s on one shared H100.", "relaxations with a learned potential, and not DFT (108 atoms): 1 s on one shared H100.", "rev-vdW-DF2 relaxation of a slab in our DFT code, 2 runs (108 atoms): 95 to 119 s each on 16 vCPUs (AMD EPYC, Intel Xeon).", "rev-vdW-DF2 single point on a slab in our DFT code, with a search for lower electronic states, 3 runs (108 to 121 atoms): 27 to 334 s each on 16 vCPUs (AMD EPYC).", "a search for a fragment's poses with the learned potential PET-MAD (97 atoms): 691 s on 16 vCPUs (Intel Xeon).", "a search for a step's saddles with the learned potential PET-MAD, 2 runs (97 to 121 atoms): 1,802 to 2,861 s each on 16 vCPUs (AMD EPYC).", "a search for a fragment's poses among spectators with the learned potential PET-MAD (121 atoms): 622 s on 16 vCPUs (Intel Xeon).", "rev-vdW-DF2 search for a saddle and its ends in our DFT code, with the learned potential PET-MAD choosing the steps (121 atoms): 751 s on 16 vCPUs (AMD EPYC).", "r²SCAN+rVV10 single point on a slab in our DFT code, with a search for lower electronic states, 2 runs (108 to 121 atoms): 169 to 307 s each on 16 vCPUs (AMD EPYC, Intel Xeon).", "optB88-vdW single point on a slab in our DFT code, with a search for lower electronic states, 2 runs (108 to 121 atoms): 63 to 93 s each on 16 vCPUs (AMD EPYC, Intel Xeon).", "RPBE single point on a slab in our DFT code, with a search for lower electronic states, 2 runs (108 to 121 atoms): 45 to 59 s each on 16 vCPUs (AMD EPYC, Intel Xeon).", "rev-vdW-DF2 force constants of an adsorbate by finite differences in our DFT code, 3 runs (121 atoms): 352 to 427 s each on 16 vCPUs (AMD EPYC, Intel Xeon)."]}